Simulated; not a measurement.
{"formula": "LiTi2Cl6", "space_group": "C2/m", "property": "relaxed structure and formation energy", "method": {"name": "r²SCAN+U+rVV10 (U = 1.4 eV on Ti)", "program": "dft", "known_error": "On oxides and halides with a U in our tests, it missed measured formation enthalpies by 0.03 eV per atom and volumes by 2% on average. Its competing phases and elements may have used any of our builds. Put on one zero, their energies agreed within 0.13 meV per atom in nine of ten, but about one magnetic run in fifty ended in another state."}, "notes": ["A learned potential took the relaxation's first steps, and DFT finished it. No distortion of lower symmetry was looked for, except any that an order of spins or orbitals brings, so the crystal may be unstable against one.", "The hull is built from a list of measured and predicted phases of these elements, in the same method. Most of those were relaxed by a learned potential and then loosely by DFT, which in a few left the potential's cell as it was.", "The energies of the metals with a U, and of O₂, F₂ and Cl₂, each have a shift that is fitted to measured formation enthalpies.", "A label such as Cl1 counts that element's sites, in the structure's order.", "The formation energy is relative to bcc Li, Ti's fitted energy and Cl₂'s fitted energy.", "In our tests on five chlorides and bromides, the gap in r²SCAN with a U was up to 1.5 eV too narrow.", "r²SCAN+U+rVV10 can choose the wrong magnetic order, or give one to a crystal that really has none.", "A U can give moments to a compound with one d electron that really has none, as it does the metal SrVO₃, and VO₂, whose ions really pair.", "With a U, an order of the d orbitals can distort a crystal far more than it really does."], "caution": "Some of these results are doubtful; see the notes after them.", "values": {"formation_energy_eV_per_atom": -1.945, "energy_above_hull_meV_per_atom": 0, "band_gap_eV": 0.75, "gap_is_direct": false, "least_direct_gap_eV": 0.78, "density_g_per_cm3": 2.68, "volume_Å3_per_atom": 21.71, "magnetic_order": "ferromagnetic", "kind_of_order_is_decided_in_this_method": false, "net_moment_μB_per_formula_unit": 3.0, "dimensions_of_bonding": 2, "is_polar": false, "nearest_neighbours_Å": {"Ti–Cl": 2.45, "Li–Cl": 2.48}, "neighbours": {"Li": "6 Cl (4 at 2.48 and 2 at 2.56 Å) [LiCl₆ octahedron]", "Ti": "6 Cl (2 at 2.45, 2 at 2.50 and 2 at 2.52 Å) [TiCl₆ octahedron, angles 85 to 93°]", "Cl1": "2 Ti at 2.45 Å and 1 Li at 2.56 Å", "Cl2": "1 Li at 2.48 Å and 2 Ti at 2.50 and 2.52 Å"}, "shortest_distances_of_other_pairs_Å": {"Ti–Ti": 3.37, "Li–Ti": 3.57}, "lowest_mixture_of_other_formulas": [{"formula": "LiTi3Cl8", "space_group": "Cm", "share_of_atoms": 0.667, "formation_energy_eV_per_atom": -1.924, "structure_is_by_analogy": true}, {"formula": "TiCl3", "space_group": "P-1", "share_of_atoms": 0.222, "formation_energy_eV_per_atom": -1.898, "structure_is_from": "the Materials Project"}, {"formula": "LiCl", "space_group": "Fm-3m", "share_of_atoms": 0.111, "formation_energy_eV_per_atom": -2.07, "structure_is_from": "the Materials Project"}], "energy_above_that_mixture_meV_per_atom": -11}, "structure": {"cell": {"a": 6.299, "b": 10.614, "c": 5.844, "beta": 90.09}, "sites": [["Li", "2a", 0, 0, 0], ["Ti", "4g", 0, 0.3413, 0], ["Cl", "4i", 0.3348, 0, 0.7518], ["Cl", "8j", 0.1681, 0.1684, 0.233]], "relaxed_in": "r²SCAN+U+rVV10 (U = 1.4 eV on Ti)", "before_relaxation": {"source": "a calculated one from the Alexandria database", "space_group": "P-31m", "cell": {"a": 6.116, "c": 6.616}, "sites": [["Li", "1a", 0, 0, 0], ["Ti", "2c", "1/3", "2/3", 0], ["Cl", "6k", 0.3357, 0, 0.2153]]}}, "notes_on_the_results": {"notes": ["The crystal's relaxation began in space group P-31m with 9 atoms in the primitive cell, and didn't keep that symmetry.", "Through its 6 Cl, Li shares edges with 6 Ti. Through its 6 Cl, Ti shares edges with 3 Li and 3 Ti.", "The strongest bonds, judged by their lengths, form layers, and the shortest contact between those is Cl–Cl at 3.61 Å.", "No other structure of this formula was found to lie lower.", "The magnetic order is undecided, since the lowest states are too close to rank with confidence.", "Occupations of the d shells' natural orbitals, out of 1 for each spin, with U = 1.4 eV on Ti: Ti, majority 0.99, 0.56, 0.20, 0.18, 0.07 and minority 0.18, 0.17, 0.06, 0.05 × 2.", "The electrons with a U may settle in several states, and this is the lowest that a search found in this cell. The orbitals with a U have less symmetry than the starting structure, and the atoms were free to follow.", "The band gap is indirect, from the zone-boundary point k = (0.5, 0.5, 0) to the zone-boundary point k = (0, 0, 0.5). Both edges of the gap belong to the majority spin. The least direct gap within one spin lies at the zone-boundary point k = (0, 0, 0.5). Here k is in the reciprocal axes of the conventional cell."]}, "run_times": {"relaxation_and_ground_state": ["The learned potential PET-MAD, first guess at the structure, which DFT may not use (9 atoms): 15 s on 4 vCPUs (AMD EPYC).", "r²SCAN+U+rVV10 single point, 3 runs (9 atoms, spin-polarised): from 17 s to 65 s (both of those: 4×4×4 k-mesh) on 4 vCPUs, summing to 2.3 min.", "r²SCAN+U+rVV10 search for the lowest filling of the orbitals, 3 runs (9 atoms, 3×3×3 k-mesh, spin-polarised, light settings): 10 s to 3.6 min each on 4 vCPUs, summing to 5.4 min.", "r²SCAN+U+rVV10 single point, 14 runs (9 atoms): from 6 s (36 k-points, spin-polarised, light settings) to 72 s (150 k-points, spin-polarised, light settings) on 4 vCPUs, summing to 4.6 min.", "r²SCAN+U+rVV10 single point, 21 runs (spin-polarised): from 5 s (18 atoms, 45 k-points, light settings) to 29 s (36 atoms, 40 k-points, light settings) on 16 vCPUs, summing to 3.4 min.", "r²SCAN+U+rVV10 relaxation, 8 runs (spin-polarised): from 7 s (9 atoms, 90 k-points, 2 steps) to 37 s (36 atoms, 72 k-points, 4 steps) on 16 vCPUs, summing to 2.5 min.", "r²SCAN+U+rVV10 single point with band energies, 2 runs (9 atoms, 288 k-points, spin-polarised): 14 s (bands at 200 k-points) and 16 s (bands at 60 k-points) on 16 vCPUs.", "Together these used 2.5 vCPU-hours."]}}